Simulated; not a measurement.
{"subject": "Diffusion of Pd along the coincidence interface of Cu(111) with bcc Ta(110)", "series": ["Solutes and the host's own atoms diffusing along the coincidence interface of Cu(111) with bcc Ta(110), in which the moving element changes", "Diffusion of Pd along interfaces of Cu (fcc), in which the liner or cap changes"], "method": "Plane-wave PAW r²SCAN, at a cutoff of 450 eV, with no spin–orbit coupling, zero-point energy, tunnelling or entropy. The periodic cell has 138 sites and one defect, 8.8 Å from its images. Its size is fixed, as are the atoms at its second interface, 14.7 Å away through the Cu and 9.3 Å on the other side. The perfect crystal's cell has 108 sites, and meshes that are about as dense. A learned potential proposed the defect's forms and the hops between them, some of several atoms at once, from 4.5 Å into the Cu, where heights are negative, to 1.0 Å beyond the interface. The guest wasn't tried on the sites of the Ta or inside that, where it may lie lower. An optimiser of ours then relaxed on r²SCAN's forces the forms that might be lowest, and the forms and saddles of the lowest routes, aiming at 0.03 eV/Å, on 5 k-points and with a Gaussian smearing of 0.25 eV. Those runs had no spin. It passed by those of the host's hops that the potential, corrected by the case's DFT results, put about 0.3 eV or more under their route's top. Hops in which atoms pass from site to site in a ring round the cell were left out. Each relaxed hop was traced from end to end, in steps that move no atom by more than about 1 Å, so a short one may have no points but its ends and its top. No frequencies were calculated. Each energy is a single point on 31 k-points, with a search for lower electronic states, extrapolated from a smearing of 0.15 eV. There the program solves a few k-points and interpolates to the rest, and the search's trials take a coarser mesh. The other methods are such single points on r²SCAN's deciding structures, on 31 k-points, scaled to their own volume of Cu: PBEsol (360 eV, lengths × 0.9964) and RPBE (360 eV, lengths × 1.0269). Lengths, charges and moments are r²SCAN's. A route is a chain of hops that carries Pd on without end, at least partly along the named direction, and its migration barrier is its highest point over that defect's lowest form. A guest and its vacancy or extra atom travel together, within about half the cell's width, so routes on which they part are left out. Each activation energy counts from the lowest state in its own cell, so where the interface binds the mover it can have a higher one than the crystal and still carry more. An activation energy adds the cost of forming that defect from the lowest state of Pd in the same cell, with the host's atoms taken from or given to the perfect crystal.", "known_errors": "In random cases without a gap, a second search, twice as hard and on another potential, changed the easiest direction's value by 0.03 eV on average (2% of the mean value), and by over 0.1 eV in 4 of 32, and the other direction's by 0.02 eV on average (1% of the mean value), and by over 0.1 eV in 3 of 32. In tests, mostly of metals' grain boundaries, a new search in a cell of about twice the area changed the easiest direction's value by 0.15 eV on average (8% of the mean value), and by over 0.1 eV in 7 of 12, and the other direction's by 0.13 eV on average (6% of the mean value), and by over 0.1 eV in 3 of 11. One ordered boundary or interface at 0 K isn't a real one, which is more disordered and has many routes.", "lab_check": "This sort missed its lab check, of activation energies along wires' interfaces. Differences between liners or caps were off by 0.39 eV, or 128% of their measured size. Real liners and caps are often amorphous, and ours are crystals.", "clean_interface": {"method": "r²SCAN", "surface_cells_of_wire_and_partner": [14, 10], "angle_between_their_shortest_lattice_vectors_deg": 10.2, "wire_strain_percent": 0, "partner_principal_strains_percent": [3.1, -2.7], "wire_thickness_A": 14.7, "partner_thickness_A": 9.2, "wire_atoms_in_a_full_layer": 14, "wire_atoms_added_at_the_interface": 0, "wires_outer_layers": [{"atoms": 14, "spacing_from_the_partners_first_layer_A": 2.31}], "pairs_across_the_interface": {"Cu-Ta": {"shortest_A": 2.53, "within_3.62_A": {"pairs_per_nm2": 58.1, "mean_A": 2.99}}}, "work_of_separation_J_m2": 3.49, "work_of_parting_one_layer_within_the_wire_J_m2": 3.08, "found_by": "learned potentials' searches over translations and the number of the wire's atoms, with the lowest forms relaxed in r²SCAN. The orientation and termination were chosen, and the interface was kept sharp."}, "doubts": ["Some of these results are doubtful; see the notes after them."], "in_the_perfect_crystal": [{"defect": "Pd on a site", "searched": {"PET-MAD": {"starts": 5, "forms": 1}, "r²SCAN": {"forms": 1}}, "forms": [{"form": "A", "Pd": {"neighbours_A": {"Cu": [2.57, 2.57, 2.57, 2.57, 2.57, 2.57, 2.57, 2.57, 2.57, 2.57, 2.57, 2.58]}, "next_atom_beyond_those_A": 3.57, "Voronoi_volume_A3": 12.0, "from_the_nearest_Cu_site_A": 0.0, "Bader_charge_e": -0.41}, "over_the_lowest_form_eV": {"r²SCAN": 0.0}}], "lowest_form_over_the_lowest_state_of_Pd_here_eV": {"r²SCAN": 0.0, "PBEsol": 0.0, "RPBE": 0.0}}, {"defect": "Pd in place of Cu, with one Cu vacancy", "searched": {"PET-MAD": {"starts": 20, "forms": 6, "paths": 8}, "r²SCAN": {"forms": 6, "paths": 2}}, "forms": [{"form": "A", "Pd": {"neighbours_A": {"Cu": [2.53, 2.53, 2.54, 2.54, 2.56, 2.57, 2.6, 2.6, 2.6, 2.6, 2.62]}, "next_atom_beyond_those_A": 3.48, "Voronoi_volume_A3": 13.0, "from_the_nearest_Cu_site_A": 0.09, "Bader_charge_e": -0.39}, "emptiest_Cu_site_before_it_was_emptied": {"neighbours_A": {"Cu": [2.53, 2.53, 2.53, 2.53, 2.53, 2.53, 2.53, 2.53, 2.53, 2.53, 2.53, 2.53]}, "next_atom_beyond_those_A": 3.58, "Voronoi_volume_A3": 11.4}, "nearest_atom_to_that_site_now_A": 2.44, "Pd_to_that_A": 2.44, "over_the_lowest_form_eV": {"r²SCAN": 0.0}}, {"form": "B", "Pd": {"neighbours_A": {"Cu": [2.57, 2.57, 2.57, 2.57, 2.57, 2.57, 2.57, 2.58, 2.58, 2.58, 2.58, 2.58]}, "next_atom_beyond_those_A": 3.57, "Voronoi_volume_A3": 12.1, "from_the_nearest_Cu_site_A": 0.01, "Bader_charge_e": -0.41}, "emptiest_Cu_site_before_it_was_emptied": {"neighbours_A": {"Cu": [2.53, 2.53, 2.53, 2.53, 2.53, 2.53, 2.53, 2.53, 2.53, 2.53, 2.53, 2.53]}, "next_atom_beyond_those_A": 3.58, "Voronoi_volume_A3": 11.4}, "nearest_atom_to_that_site_now_A": 2.48, "Pd_to_that_A": 6.68, "over_the_lowest_form_eV": {"r²SCAN": 0.02}}, {"form": "C", "Pd": {"neighbours_A": {"Cu": [2.56, 2.56, 2.56, 2.56, 2.57, 2.57, 2.57, 2.57, 2.57, 2.57, 2.57, 2.57]}, "next_atom_beyond_those_A": 3.57, "Voronoi_volume_A3": 12.0, "from_the_nearest_Cu_site_A": 0.01, "Bader_charge_e": -0.43}, "emptiest_Cu_site_before_it_was_emptied": {"neighbours_A": {"Cu": [2.53, 2.53, 2.53, 2.53, 2.53, 2.53, 2.53, 2.53, 2.53, 2.53, 2.53, 2.53]}, "next_atom_beyond_those_A": 3.58, "Voronoi_volume_A3": 11.4}, "nearest_atom_to_that_site_now_A": 2.5, "Pd_to_that_A": 3.57, "over_the_lowest_form_eV": {"r²SCAN": 0.04}}], "lowest_form_over_the_lowest_state_of_Pd_here_eV": {"r²SCAN": 1.12, "PBEsol": 1.23, "RPBE": 0.98}, "main_hops": [{"hop": 1, "between_forms": ["A", "A"], "atoms_that_move_A": [["Pd", 2.36]], "Pd_at_the_top": {"neighbours_A": {"Cu": [2.42, 2.42, 2.42, 2.42, 2.74, 2.74, 2.74, 2.74]}, "next_atom_beyond_those_A": 3.29, "Voronoi_volume_A3": 15.0, "Bader_charge_e": -0.29}, "top_over_its_two_ends_eV": {"r²SCAN": [0.95, 0.95]}, "top_over_the_lowest_form_eV": {"r²SCAN": 0.95}}], "lowest_route_in_any_direction": {"hops_in_a_repeat": 5, "repeat_A": 2.53, "highest_hop": 1, "migration_barrier_eV": {"r²SCAN": 0.95, "PBEsol": 0.98, "RPBE": 0.84}}}, {"defect": "Pd as an interstitial, or on a site beside an interstitial Cu atom", "not_calculated": "The learned potential put this defect's forms, and any routes that it found, over 1 eV above another's."}], "at_the_interface": [{"defect": "Pd on a site", "searched": {"PET-MAD": {"starts": 44, "forms": 28}, "r²SCAN": {"forms": 6}}, "forms": [{"form": "A", "Pd": {"height_A": -0.97, "neighbours_A": {"Cu": [2.54, 2.54, 2.6, 2.61, 2.65, 2.67, 2.7, 2.8, 2.82], "Ta": [2.59, 2.95, 3.09, 3.16]}, "next_atom_beyond_those_A": 3.53, "Voronoi_volume_A3": 13.8, "from_the_nearest_Cu_site_A": 0.06, "Bader_charge_e": -0.69}, "over_the_lowest_form_eV": {"r²SCAN": 0.0}}, {"form": "B", "Pd": {"height_A": -1.0, "neighbours_A": {"Cu": [2.52, 2.57, 2.59, 2.62, 2.62, 2.62, 2.7, 2.75, 2.79], "Ta": [2.59, 2.98, 3.02]}, "next_atom_beyond_those_A": 3.38, "Voronoi_volume_A3": 13.8, "from_the_nearest_Cu_site_A": 0.15, "Bader_charge_e": -0.67}, "over_the_lowest_form_eV": {"r²SCAN": 0.04}}, {"form": "C", "Pd": {"height_A": -0.98, "neighbours_A": {"Cu": [2.5, 2.58, 2.58, 2.62, 2.63, 2.63, 2.73, 2.73, 2.78], "Ta": [2.59, 2.97, 2.98]}, "next_atom_beyond_those_A": 3.34, "Voronoi_volume_A3": 13.7, "from_the_nearest_Cu_site_A": 0.2, "Bader_charge_e": -0.68}, "over_the_lowest_form_eV": {"r²SCAN": 0.04}}], "lowest_form_over_the_lowest_state_of_Pd_here_eV": {"r²SCAN": 0.0, "PBEsol": 0.0, "RPBE": 0.0}}, {"defect": "Pd in place of Cu, with one Cu vacancy", "searched": {"PET-MAD": {"starts": 292, "forms": 249, "paths": 568}, "r²SCAN": {"forms": 47, "paths": 27, "further_tops_looked_at": 7}}, "forms": [{"form": "A", "Pd": {"height_A": -0.96, "neighbours_A": {"Cu": [2.54, 2.56, 2.59, 2.61, 2.66, 2.68, 2.7, 2.74, 2.86], "Ta": [2.6, 2.94, 2.99]}, "next_atom_beyond_those_A": 3.24, "Voronoi_volume_A3": 13.8, "from_the_nearest_Cu_site_A": 0.08, "Bader_charge_e": -0.69}, "emptiest_Cu_site_before_it_was_emptied": {"height_A": -1.41, "neighbours_A": {"Cu": [2.41, 2.42, 2.43, 2.45, 2.46, 2.49, 2.5, 2.53, 2.62], "Ta": [2.53]}, "next_atom_beyond_those_A": 3.44, "Voronoi_volume_A3": 11.8}, "nearest_atom_to_that_site_now_A": 2.26, "Pd_to_that_A": 4.37, "over_the_lowest_form_eV": {"r²SCAN": 0.0}}, {"form": "B", "Pd": {"height_A": -1.0, "neighbours_A": {"Cu": [2.5, 2.57, 2.58, 2.61, 2.66, 2.69, 2.7, 2.78], "Ta": [2.59, 2.98, 2.98, 3.22]}, "next_atom_beyond_those_A": 3.55, "Voronoi_volume_A3": 14.5, "from_the_nearest_Cu_site_A": 0.19, "Bader_charge_e": -0.7}, "emptiest_Cu_site_before_it_was_emptied": {"height_A": -1.41, "neighbours_A": {"Cu": [2.41, 2.42, 2.43, 2.45, 2.46, 2.49, 2.5, 2.53, 2.62], "Ta": [2.53]}, "next_atom_beyond_those_A": 3.44, "Voronoi_volume_A3": 11.8}, "nearest_atom_to_that_site_now_A": 2.25, "Pd_to_that_A": 2.36, "over_the_lowest_form_eV": {"r²SCAN": 0.01}}, {"form": "C", "Pd": {"height_A": -0.96, "neighbours_A": {"Cu": [2.54, 2.55, 2.58, 2.62, 2.64, 2.67, 2.73, 2.75, 2.85], "Ta": [2.62, 2.89, 2.96]}, "next_atom_beyond_those_A": 3.34, "Voronoi_volume_A3": 13.8, "from_the_nearest_Cu_site_A": 0.17, "Bader_charge_e": -0.69}, "emptiest_Cu_site_before_it_was_emptied": {"height_A": -1.41, "neighbours_A": {"Cu": [2.42, 2.44, 2.44, 2.45, 2.47, 2.48, 2.49, 2.5, 2.63], "Ta": [2.54]}, "next_atom_beyond_those_A": 3.35, "Voronoi_volume_A3": 11.9}, "nearest_atom_to_that_site_now_A": 2.14, "Pd_to_that_A": 4.69, "over_the_lowest_form_eV": {"r²SCAN": 0.02}}, {"form": "D", "Pd": {"height_A": -0.98, "neighbours_A": {"Cu": [2.49, 2.58, 2.58, 2.62, 2.63, 2.66, 2.76, 2.78], "Ta": [2.6, 2.94, 2.99]}, "next_atom_beyond_those_A": 3.19, "Voronoi_volume_A3": 14.3, "from_the_nearest_Cu_site_A": 0.25, "Bader_charge_e": -0.71}, "emptiest_Cu_site_before_it_was_emptied": {"height_A": -1.41, "neighbours_A": {"Cu": [2.42, 2.44, 2.44, 2.45, 2.47, 2.48, 2.49, 2.5, 2.63], "Ta": [2.54]}, "next_atom_beyond_those_A": 3.35, "Voronoi_volume_A3": 11.9}, "nearest_atom_to_that_site_now_A": 2.19, "Pd_to_that_A": 2.33, "over_the_lowest_form_eV": {"r²SCAN": 0.02}}, {"form": "E", "Pd": {"height_A": -0.98, "neighbours_A": {"Cu": [2.47, 2.57, 2.57, 2.59, 2.65, 2.68, 2.7, 2.71], "Ta": [2.51]}, "next_atom_beyond_those_A": 3.15, "Voronoi_volume_A3": 14.3, "from_the_nearest_Cu_site_A": 0.21, "Bader_charge_e": -0.66}, "emptiest_Cu_site_before_it_was_emptied": {"height_A": -1.1, "neighbours_A": {"Cu": [2.42, 2.48, 2.5, 2.51, 2.55, 2.63, 2.64, 2.66, 2.67], "Ta": [2.61, 2.97, 3.16]}, "next_atom_beyond_those_A": 3.52, "Voronoi_volume_A3": 13.0}, "nearest_atom_to_that_site_now_A": 1.99, "Pd_to_that_A": 2.41, "over_the_lowest_form_eV": {"r²SCAN": 0.58}}], "main_hops": [{"hop": 1, "between_forms": ["one that isn't listed", "one that isn't listed"], "atoms_that_move_A": [["Cu", 2.5], ["Cu", 2.42]], "Cu_at_the_top": {"height_A": -1.0, "neighbours_A": {"Cu": [2.47, 2.48, 2.55, 2.64, 3.0, 3.06], "Pd": [2.51], "Ta": [2.7, 2.8, 2.9]}, "next_atom_beyond_those_A": 3.14, "Voronoi_volume_A3": 15.1, "Bader_charge_e": -0.18}, "top_over_the_lowest_form_eV": {"r²SCAN": 1.11}}, {"hop": 2, "between_forms": ["one that isn't listed", "one that isn't listed"], "atoms_that_move_A": [["Pd", 2.58], ["Cu", 2.34], ["Cu", 2.21]], "Pd_at_the_top": {"height_A": -1.07, "neighbours_A": {"Cu": [2.37, 2.47, 2.5, 2.69, 2.69, 2.81, 2.87], "Ta": [2.6, 2.82, 3.01]}, "next_atom_beyond_those_A": 3.3, "Voronoi_volume_A3": 14.7, "Bader_charge_e": -0.65}, "top_over_the_lowest_form_eV": {"r²SCAN": 1.14}}, {"hop": 3, "between_forms": ["D", "E"], "atoms_that_move_A": [["Pd", 2.43], ["Cu", 2.12], ["Cu", 2.06], ["Cu", 1.88]], "Pd_at_the_top": {"height_A": -1.08, "neighbours_A": {"Cu": [2.38, 2.48, 2.55, 2.74, 2.75, 2.87], "Ta": [2.57, 2.87, 2.97]}, "next_atom_beyond_those_A": 3.2, "Voronoi_volume_A3": 15.6, "Bader_charge_e": -0.62}, "top_over_its_two_ends_eV": {"r²SCAN": [1.16, 0.6]}, "top_over_the_lowest_form_eV": {"r²SCAN": 1.18}}, {"hop": 4, "between_forms": ["one that isn't listed", "one that isn't listed"], "atoms_that_move_A": [["Cu", 2.55], ["Pd", 2.53]], "Pd_at_the_top": {"height_A": -1.02, "neighbours_A": {"Cu": [2.41, 2.43, 2.54, 2.84, 2.86, 2.93, 2.93], "Ta": [2.6, 2.7]}, "next_atom_beyond_those_A": 3.08, "Voronoi_volume_A3": 15.9, "Bader_charge_e": -0.63}, "top_over_the_lowest_form_eV": {"r²SCAN": 1.18}}], "lowest_route_along_[-101]": {"highest_hop": 4, "migration_barrier_eV": {"r²SCAN": 1.18, "PBEsol": 1.21, "RPBE": 0.94}}, "lowest_route_along_[1-21]": {"highest_hop": 4, "migration_barrier_eV": {"r²SCAN": 1.18, "PBEsol": 1.21, "RPBE": 0.94}}}, {"defect": "Pd as an interstitial, or on a site beside an interstitial Cu atom", "not_calculated": "The learned potential put this defect's forms, and any routes that it found, over 1 eV above another's."}], "result": {"in the perfect crystal": {"carried_in_r²SCAN_by": "Pd in place of Cu, with one Cu vacancy", "activation_energy_eV": {"r²SCAN": 2.07, "PBEsol": 2.2, "RPBE": 1.82}}, "along [-101]": {"carried_in_r²SCAN_by": "Pd in place of Cu, with one Cu vacancy", "activation_energy_eV": {"r²SCAN": 1.67, "PBEsol": 1.78, "RPBE": 1.48}}, "along [1-21]": {"carried_in_r²SCAN_by": "Pd in place of Cu, with one Cu vacancy", "activation_energy_eV": {"r²SCAN": 1.67, "PBEsol": 1.78, "RPBE": 1.48}}, "segregation_energy_eV_negative_if_bound": {"r²SCAN": -0.41, "PBEsol": -0.43, "RPBE": -0.41}, "easiest_top_over_the_lowest_state_in_the_perfect_crystal_eV": {"r²SCAN": 1.26, "PBEsol": 1.35, "RPBE": 1.07}, "easiest_direction_less_the_perfect_crystal_eV": {"r²SCAN": -0.4, "PBEsol": -0.42, "RPBE": -0.34}, "agreement": "The methods agree on the sign. In r²SCAN, PBEsol and RPBE the activation energy is lower along the interface. They span 0.08 eV, or 19% of the largest.", "with_the_segregation_energy_counted": {"about": "That difference plus the segregation energy is the change in the activation energy of the flux of Pd, while it's dilute and in equilibrium with the perfect crystal. A strongly bound one soon fills its sites, and then gains less.", "easiest_direction_less_the_perfect_crystal_eV": {"r²SCAN": -0.81, "PBEsol": -0.85, "RPBE": -0.75}, "agreement": "The methods agree on the sign. In r²SCAN, PBEsol and RPBE that flux has a lower activation energy along the interface. They span 0.10 eV, or 12% of the largest."}, "log10_rates": {"about": "The common logarithm of (kT/h) exp(−E/kT), per second, with that activation energy as E. The prefactor is assumed, and entropies and correlation are left out, so it may be off by a few powers of ten.", "at_100_C": {"easiest direction": {"r²SCAN": -9.7, "PBEsol": -11.2, "RPBE": -7.1, "spread": 4.1}, "perfect crystal": {"r²SCAN": -15.1, "PBEsol": -16.8, "RPBE": -11.7, "spread": 5.1}}, "at_400_C": {"easiest direction": {"r²SCAN": 0.6, "PBEsol": -0.2, "RPBE": 2.1, "spread": 2.3}, "perfect crystal": {"r²SCAN": -2.4, "PBEsol": -3.3, "RPBE": -0.5, "spread": 2.8}}}}, "structures": {"of": "Pd in place of Cu, with one Cu vacancy, at the interface, relaxed in r²SCAN", "cell_A": [[7.5846, 4.379, 0.0], [-2.5282, 8.7579, 0.0], [0.9129, 1.7468, 23.9855]], "interface_at_z_A": 11.99, "symbols": "Ta Ta Ta Ta Ta Ta Ta Ta Ta Ta Cu Cu Cu Cu Cu Cu Cu Cu Cu Cu Cu Cu Cu Cu Ta Ta Ta Ta Ta Ta Ta Ta Ta Ta Ta Ta Ta Ta Ta Ta Ta Ta Ta Ta Ta Ta Ta Ta Ta Ta Ta Ta Ta Ta Cu Cu Cu Cu Cu Cu Cu Cu Cu Cu Cu Cu Cu Cu Cu Cu Cu Cu Cu Cu Cu Cu Cu Cu Cu Cu Cu Cu Cu Cu Cu Cu Cu Cu Cu Cu Cu Cu Cu Cu Cu Cu Cu Cu Cu Cu Cu Cu Cu Cu Cu Cu Cu Cu Cu Cu Cu Cu Cu Cu Cu Cu Cu Cu Cu Cu Cu Cu Cu Cu Cu Cu Cu Cu Cu Cu Cu Cu Cu Cu Cu Cu Pd", "lowest_form_A": [[3.62, 4.77, 20.0], [0.04, 10.9, 20.0], [2.33, 9.19, 20.1], [1.36, 6.51, 20.11], [0.34, 3.87, 20.05], [6.9, 5.65, 20.02], [3.34, 11.82, 20.03], [-0.98, 8.27, 20.04], [5.62, 10.02, 20.08], [4.63, 7.39, 20.05], [4.9, 8.84, 22.41], [6.29, 11.15, 22.4], [5.03, 13.2, 22.3], [6.22, 6.82, 22.32], [1.11, 6.77, 22.62], [0.08, 9.01, 22.3], [1.11, 2.26, 22.24], [7.39, 9.02, 22.46], [2.48, 8.84, 22.6], [1.38, 11.19, 22.22], [2.27, 4.45, 22.22], [3.82, 10.99, 22.42], [5.09, 4.63, 22.24], [3.55, 6.62, 22.31], [6.24, 7.9, 13.15], [5.23, 5.26, 13.11], [4.98, 12.23, 13.1], [3.96, 9.62, 13.18], [2.92, 6.97, 13.21], [1.89, 4.35, 13.16], [0.93, 1.73, 13.09], [1.68, 11.37, 12.87], [0.7, 8.72, 13.14], [-0.34, 6.11, 13.17], [0.3, 3.91, 15.44], [6.88, 5.66, 15.4], [-0.97, 8.29, 15.42], [5.6, 10.05, 15.46], [4.6, 7.42, 15.46], [3.59, 4.78, 15.4], [0.07, 10.91, 15.34], [3.31, 11.8, 15.35], [2.33, 9.18, 15.44], [1.31, 6.54, 15.48], [1.96, 4.34, 17.73], [0.95, 1.71, 17.71], [0.69, 8.72, 17.76], [-0.32, 6.09, 17.79], [6.25, 7.84, 17.76], [5.24, 5.21, 17.71], [1.7, 11.35, 17.7], [4.99, 12.23, 17.74], [3.97, 9.61, 17.78], [2.96, 6.98, 17.79], [5.34, 6.41, 0.51], [-1.0, 4.24, 0.6], [5.38, 10.84, 0.46], [6.61, 4.23, 0.4], [1.55, 4.21, 0.51], [0.28, 6.46, 0.61], [-0.94, 8.67, 0.38], [0.28, 2.04, 0.42], [2.83, 6.38, 0.56], [1.56, 8.65, 0.52], [2.83, 2.09, 0.35], [4.1, 8.6, 0.52], [2.83, 10.81, 0.43], [4.09, 4.24, 0.41], [6.65, 5.69, 2.52], [0.32, 3.5, 2.57], [-0.97, 5.7, 2.62], [5.39, 12.28, 2.5], [2.86, 3.51, 2.52], [1.57, 5.68, 2.6], [0.3, 7.91, 2.58], [1.6, 1.34, 2.48], [4.11, 5.68, 2.57], [2.83, 7.88, 2.58], [1.58, 10.1, 2.53], [5.35, 7.87, 2.6], [4.1, 10.08, 2.54], [5.39, 3.51, 2.5], [1.58, 7.15, 4.66], [2.85, 9.34, 4.63], [4.14, 2.78, 4.6], [2.86, 4.96, 4.63], [5.37, 9.33, 4.66], [4.14, 11.53, 4.59], [5.4, 4.96, 4.59], [4.1, 7.14, 4.65], [-0.94, 7.15, 4.64], [0.35, 0.59, 4.57], [6.65, 7.15, 4.62], [0.34, 9.36, 4.62], [1.62, 2.78, 4.6], [0.32, 4.96, 4.66], [2.85, 6.42, 6.73], [4.12, 8.59, 6.74], [2.88, 10.77, 6.67], [4.15, 4.24, 6.66], [6.67, 8.6, 6.71], [5.4, 10.77, 6.72], [6.68, 4.22, 6.62], [5.4, 6.42, 6.66], [0.34, 6.41, 6.74], [-0.92, 8.6, 6.69], [0.36, 2.04, 6.63], [1.6, 8.61, 6.72], [2.89, 2.05, 6.69], [1.62, 4.23, 6.7], [4.16, 5.71, 8.74], [5.46, 7.89, 8.78], [4.13, 10.01, 8.83], [2.89, 12.21, 8.66], [0.4, 3.49, 8.74], [-0.89, 5.68, 8.81], [5.37, 12.21, 8.75], [6.69, 5.68, 8.65], [1.64, 5.67, 8.84], [0.35, 7.88, 8.78], [1.6, 1.33, 8.7], [2.86, 7.86, 8.85], [1.62, 10.08, 8.79], [2.94, 3.52, 8.76], [5.47, 4.82, 10.62], [6.86, 7.01, 10.78], [5.48, 9.48, 10.96], [3.87, 11.4, 10.87], [1.81, 2.83, 10.83], [0.38, 4.83, 10.9], [-0.97, 7.23, 10.86], [5.36, 13.64, 10.77], [1.48, 7.04, 10.96], [0.23, 9.43, 10.75], [2.63, 9.25, 10.96], [0.53, 13.71, 10.92], [4.33, 7.21, 11.03]], "top_of_the_easiest_route_A": [[3.62, 4.77, 20.0], [0.04, 10.9, 20.0], [2.33, 9.19, 20.1], [1.36, 6.51, 20.11], [0.34, 3.87, 20.05], [6.9, 5.65, 20.02], [3.34, 11.82, 20.03], [-0.98, 8.27, 20.04], [5.62, 10.02, 20.08], [4.63, 7.39, 20.05], [4.9, 8.84, 22.41], [6.29, 11.15, 22.4], [5.03, 13.2, 22.3], [6.22, 6.82, 22.32], [1.11, 6.77, 22.62], [0.08, 9.01, 22.3], [1.11, 2.26, 22.24], [7.39, 9.02, 22.46], [2.48, 8.84, 22.6], [1.38, 11.19, 22.22], [2.27, 4.45, 22.22], [3.82, 10.99, 22.42], [5.09, 4.63, 22.24], [3.55, 6.62, 22.31], [6.22, 8.02, 13.16], [5.15, 5.45, 13.14], [4.89, 12.42, 13.12], [3.96, 9.77, 13.11], [2.89, 7.18, 13.21], [1.88, 4.54, 13.2], [0.85, 1.91, 13.14], [1.62, 11.6, 13.07], [0.6, 8.93, 13.08], [-0.38, 6.25, 13.1], [0.27, 4.04, 15.46], [6.84, 5.78, 15.42], [-1.0, 8.41, 15.4], [5.58, 10.16, 15.43], [4.56, 7.54, 15.46], [3.55, 4.9, 15.44], [0.01, 11.03, 15.41], [3.3, 11.91, 15.4], [2.29, 9.31, 15.41], [1.26, 6.67, 15.46], [1.94, 4.4, 17.74], [0.93, 1.76, 17.73], [0.68, 8.77, 17.75], [-0.34, 6.14, 17.78], [6.23, 7.9, 17.76], [5.22, 5.27, 17.73], [1.69, 11.39, 17.72], [4.97, 12.27, 17.73], [3.96, 9.65, 17.77], [2.94, 7.03, 17.78], [5.36, 6.35, 0.52], [-0.97, 4.16, 0.6], [5.41, 10.77, 0.45], [6.64, 4.17, 0.4], [1.57, 4.13, 0.49], [0.31, 6.39, 0.61], [-0.91, 8.6, 0.38], [0.3, 1.97, 0.41], [2.86, 6.31, 0.55], [1.6, 8.59, 0.52], [2.86, 2.02, 0.35], [4.13, 8.53, 0.51], [2.86, 10.75, 0.42], [4.12, 4.18, 0.42], [6.69, 5.57, 2.52], [0.36, 3.36, 2.56], [-0.92, 5.57, 2.6], [5.44, 12.16, 2.49], [2.9, 3.39, 2.52], [1.62, 5.55, 2.59], [0.36, 7.79, 2.57], [1.65, 1.22, 2.48], [4.15, 5.56, 2.58], [2.89, 7.76, 2.56], [1.64, 9.99, 2.52], [5.4, 7.74, 2.61], [4.16, 9.96, 2.52], [5.44, 3.4, 2.5], [1.67, 6.96, 4.61], [2.95, 9.17, 4.59], [4.22, 2.62, 4.59], [2.92, 4.78, 4.67], [5.44, 9.15, 4.65], [4.22, 11.37, 4.57], [5.46, 4.79, 4.62], [4.17, 6.96, 4.68], [-0.86, 6.98, 4.6], [0.42, 0.42, 4.57], [6.71, 6.95, 4.63], [0.42, 9.19, 4.58], [1.67, 2.6, 4.6], [0.39, 4.75, 4.62], [2.95, 6.18, 6.79], [4.23, 8.36, 6.75], [3.0, 10.58, 6.63], [4.25, 4.01, 6.72], [6.76, 8.33, 6.7], [5.51, 10.56, 6.67], [6.78, 4.0, 6.65], [5.49, 6.18, 6.72], [0.45, 6.13, 6.63], [-0.8, 8.39, 6.62], [0.44, 1.8, 6.68], [1.73, 8.37, 6.6], [2.98, 1.85, 6.63], [1.7, 3.98, 6.75], [4.31, 5.43, 8.86], [5.55, 7.58, 8.81], [4.27, 9.78, 8.77], [3.04, 11.92, 8.74], [0.51, 3.16, 8.85], [-0.76, 5.34, 8.71], [5.58, 12.0, 8.66], [6.81, 5.37, 8.76], [1.76, 5.35, 8.89], [0.53, 7.51, 8.56], [1.77, 1.07, 8.68], [2.99, 7.62, 8.91], [1.73, 9.78, 8.57], [3.08, 3.24, 8.81], [5.68, 4.35, 10.85], [6.78, 6.63, 10.91], [5.59, 9.06, 10.83], [4.62, 11.24, 10.78], [2.21, 2.44, 10.97], [0.47, 4.42, 10.98], [-0.66, 6.8, 10.62], [5.76, 13.47, 10.83], [3.24, 4.74, 10.98], [1.69, 6.7, 10.98], [0.53, 8.83, 10.5], [4.32, 6.99, 10.97], [2.4, 10.28, 10.97]]}, "notes_on_the_results": {"doubts": ["For Pd in place of Cu, with one Cu vacancy, at the interface: in this narrow cell it can travel through its periodic image, by a closed row of displaced atoms or by leaving a part of itself behind, which is no lone defect's route. Such forms, and the hops whose proposed paths do so, were set aside. ", "For Pd in place of Cu, with one Cu vacancy, at the interface: at its highest point in either direction the two sides have sheared by 0.5 Å, which one defect couldn't do to a wide interface, so that barrier may depend on the cell's width."]}, "run_times": ["search for forms and paths on the learned potential PET-MAD, 24 runs (107 to 138 atoms): 2 to 4,101 s each on 8 vCPUs (AMD EPYC, AMD EPYC 9755, Intel Xeon).", "search for forms and paths on the learned potential PET-MAD, 4 runs (137 to 139 atoms): 35 to 6,871 s each on 16 vCPUs (AMD EPYC, AMD EPYC 9755).", "force constants on the learned potential PET-MAD, from which DFT's optimiser starts, 60 runs (137 to 138 atoms): 36 to 528 s each on 8 vCPUs (AMD EPYC, AMD EPYC 9755, Intel Xeon).", "r²SCAN relaxations of forms, paths and saddles in the DFT code, 62 runs (137 to 138 atoms): 15 to 135 s each on one H100.", "r²SCAN single point, with a search for lower electronic states, in the DFT code, 17 runs (107 to 138 atoms): 32 to 75 s each on one H100.", "PBEsol stresses of the perfect crystal, for its lattice, in the DFT code (1 atoms): 4 s on 16 vCPUs (AMD EPYC).", "PBEsol single point, with a search for lower electronic states, in the DFT code, 6 runs (137 to 138 atoms): 27 to 34 s each on one H100.", "RPBE stresses of the perfect crystal, for its lattice, in the DFT code (1 atoms): 5 s on 16 vCPUs (AMD EPYC).", "RPBE single point, with a search for lower electronic states, in the DFT code, 6 runs (137 to 138 atoms): 29 to 42 s each on one H100.", "r²SCAN relaxations of forms, paths and saddles in the DFT code, 9 runs (107 to 137 atoms): 165 to 20,875 s each on 8 vCPUs (AMD EPYC, AMD EPYC 9755).", "r²SCAN single point, with a search for lower electronic states, in the DFT code (138 atoms): 64 s on one H200.", "PBEsol single point, with a search for lower electronic states, in the DFT code (138 atoms): 25 s on one H200.", "RPBE single point, with a search for lower electronic states, in the DFT code (138 atoms): 27 s on one H200.", "PBEsol single point, with a search for lower electronic states, in the DFT code, 5 runs (107 to 108 atoms): 311 to 649 s each on 8 vCPUs (AMD EPYC, AMD EPYC 9755).", "RPBE single point, with a search for lower electronic states, in the DFT code, 5 runs (107 to 108 atoms): 339 to 712 s each on 8 vCPUs (AMD EPYC, AMD EPYC 9755).", "r²SCAN single point, with a search for lower electronic states, in the DFT code (108 atoms): 371 s on 16 vCPUs (AMD EPYC)."]}